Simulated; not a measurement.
{"formula": "Ga7AlAs8", "space_group": "F-43m", "property": "point defect", "of": {"defect": "Si on Ga's site", "site": ["Ga", "4a", 0, 0, 0]}, "method": {"name": "r²SCAN supercell at one k-point, searched from several starting structures in PBEsol, corrected for its size, and set against HSE06's band edges, with the energies of the states that are stable or nearly so from a larger supercell of 128 atoms", "program": "VASP 6.6.1, with our DFT code for the band edges and the permittivity, and pydefect 0.10.1 for the correction", "known_error": "Twenty donors' levels were 0.15 eV from measured ones on average, but the seven deeper than 0.1 eV were 0.4 off and the worst 1.4; formation energies were 0.5 eV off for Schottky and Frenkel pairs, nearly all in halides, and a like calculation of neutral oxygen vacancies was 0.8 eV off; those tests had no larger supercell."}, "notes": ["A DX centre isn't ruled out, since the search has missed that deep state of charge −1 in other such donors. Only the nearest neighbours are listed, so longer bonds may be left out. An element's sites are numbered in the order in which the structure lists them."], "structure": {"cell": {"a": 11.337}, "sites": [["Ga", "4a", 0, 0, 0], ["Ga", "24g", 0.0002, 0.25, 0.25], ["Al", "4b", 0.5, 0.5, 0.5], ["As", "16e", 0.3751, 0.3751, 0.3751], ["As", "16e", 0.875, 0.875, 0.875]], "relaxed_in": "r²SCAN", "starting_structure": "an ordered model of a disordered alloy, made by putting other elements into a structure from the Materials Project or the Crystallography Open Database and relaxing it with the learned potential PET-OMat"}, "values": {"host_band_gap_eV": 1.46, "stable_charges": [1, 0], "further_charges_may_be_stable": true, "transition_levels": [{"charges": "+1/0", "above_valence_band_eV": 1.46, "below_conduction_band_eV": 0.01, "kind": "shallow donor"}], "formation_energy_with_fermi_level_at_valence_band_top_eV": {"+1": -0.37, "0": 1.08, "-1": 3.28}, "formation_energy_with_fermi_level_in_mid_gap_eV": 0.36, "growth_for_these_energies": {"favours_the_defect": "most", "chemical_potentials_from_elements_at_0_K_eV": {"Si": 0.0, "Ga": -0.66}, "in_equilibrium_with": ["solid AlAs from the Materials Project", "solid SiAs (structure by analogy)"]}}, "ground_state": {"method": "r²SCAN", "program": "our DFT code", "energy_above_hull_meV_per_atom": 1, "magnetic_order": "none"}, "notes_on_the_results": {"notes": ["Charges from +1 to −1 were calculated, in a supercell of 64 atoms whose images lie 11.3 Å apart. There, at one mean-value k-point, away from Γ, VASP relaxed 23 defect structures with PBEsol, and then, with r²SCAN, the best at each charge that the defect held. A relaxation stops, often at its first step in the second functional, once it is predicted to gain under 4 meV more in the first or 8 meV in the second, and that gain is counted. One that runs out of steps may have up to 50 meV left. The size correction (after Kumagai and Oba) uses a static permittivity of 13.1. Each of two sites of Ga had its own search through the charges. The numbers here are for the site Ga1, on which the defect costs least in r²SCAN, to within 0.05 eV, at a charge of +1.", "Aligned by the mean electrostatic potential, HSE06's valence-band top lies 0.17 eV below r²SCAN's, and its conduction-band bottom 0.23 eV above r²SCAN's, whose gap is 1.06 eV with the supercell's settings. Unless it is said below, a deep level stays put while those edges move, so its depth changes by that edge's shift.", "With r²SCAN, VASP also relaxed the states that are stable or nearly so in a larger supercell, of 128 atoms whose images lie 16.0 Å apart, and corrected them likewise. That changed their energies by +0.01 eV at +1. The results include those changes, while the structures and any other state's energy are the first cell's. Counting from the valence-band top, the first cell alone gave (+1/0) shallow, under 0.01 eV from the conduction-band bottom by a hydrogen-like model.", "The level (+1/0) is shallow: no deeper state of its electron was found by a search that began in PBEsol, and a hydrogen-like model with a calculated band mass of 0.082 free-electron masses binds it by under 0.01 eV. No negative state was found to be stable in the gap (though the crossing (+1/−1) lies only 0.36 eV inside the conduction band).", "At a charge of +1, it has 4 As at 2.40 Å, where Ga had 4 As at 2.45 Å.", "At a charge of −1 it or the atoms near it can rearrange, but the best such structure that was found misses being stable by 0.73 eV where it comes nearest: it has 3 As at 2.41 Å, where Ga had 4 As at 2.45 Å, and lies 1.4 Å off the site.", "These energies put the crystal 1 meV per atom above its competing phases of other formulas, which is within the functional's error, so it is taken as level with them, which narrows the chemical potentials' range or fixes them.", "The levels on the other site are only for information, and are from r²SCAN's energies in the first supercell, counted from HSE06's valence-band top. On Ga2 it costs 0.02 eV more in mid-gap, and has (+1/0) shallow, under 0.01 eV from the conduction-band bottom by a hydrogen-like model.", "With the Fermi level less than 0.37 eV above the valence-band top its energy is below zero, so it would form until it had pushed the Fermi level back.", "The remaining notes are on the crystal's structure and ground state.", "At its size, the gap in r²SCAN is typically 20 to 40% too narrow, by our tests, and can be under half the real one."]}, "run_times": {"this_property": ["Our DFT code, r²SCAN single point (16 atoms, 3×3×3 k-mesh): 10 s on 4 vCPUs (AMD EPYC).", "Our DFT code, HSE06 single point (16 atoms, 4×4×4 k-mesh): 46 s on 16 vCPUs (AMD EPYC).", "Our DFT code, r²SCAN single point with band energies (16 atoms, 4×4×4 k-mesh, bands at 4 k-points): 15 s on 4 vCPUs (AMD EPYC).", "Our DFT code, r²SCAN DFPT Γ-point phonons, permittivity and Born charges with their ground state (16 atoms, 4×4×4 k-mesh, 7×7×7 k-mesh for the density and further k-points of its own for the field's response): 89 s on 16 vCPUs (AMD EPYC).", "pydefect, finite-size charge corrections, 21 runs: 1 to 3 s each on 4 vCPUs, summing to 43 s.", "Its runs, timed or not, include those on the perfect crystal, and any on an element, but not those behind its hull of competing phases."]}}